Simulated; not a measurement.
{"formula": "Ir2AuIn4", "space_group": "R-3m", "property": "Bader charges", "method": {"name": "r²SCAN, with Bader's analysis of the density", "program": "our DFT code", "known_error": "In our tests on over 100 crystals, our DFT code's and VASP's mean charges of an element differed by 0.01 e in the median, and by about 0.3 e at most, in perchlorates, where our DFT code's match a calculation with all the electrons."}, "notes": ["Sites are numbered by element in the order of the structure's list, and are given only where an element's atoms differ by 0.05 e or more.", "A Bader charge is not an oxidation state: in a salt it's usually smaller, and in an alloy it also counts how the atoms share the space.", "Our own script averages the atoms' charges, and gives any maximum of the density on a bond between two like atoms of a non-metal or metalloid to those atoms.", "Electrons between the atoms, as in an electride, count as an atom's unless the density has a maximum there.", "The values leave out spin–orbit coupling."], "values": {"mean_charges_e": {"Ir": -1.15, "Au": -0.61, "In": 0.73}, "charges_of_unlike_sites_e": {"In1": 0.68, "In2": 0.78}, "mean_basin_volumes_Å3": {"Ir": 24.2, "Au": 25.8, "In": 19.0}}, "structure": {"cell": {"a": 4.283, "c": 28.35}, "sites": [["Ir", "6c", 0, 0, 0.0969], ["Au", "3a", 0, 0, 0], ["In", "6c", 0, 0, 0.1963], ["In", "6c", 0, 0, 0.39]], "relaxed_in": "r²SCAN", "starting_structure": "a calculated one from the Alexandria database"}, "ground_state": {"method": "r²SCAN", "program": "our DFT code", "energy_above_hull_meV_per_atom": 61, "magnetic_order": "none"}, "run_times": {"this_property": ["Our DFT code, r²SCAN single point with Bader charges (7 atoms, 722 k-points): 22 s on 4 vCPUs (AMD EPYC)."]}}